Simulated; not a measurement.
{"formula": "Tl2Ba4Cu2HgO10", "space_group": "I4/mmm", "property": "relaxed structure and formation energy", "method": {"name": "r²SCAN", "program": "dft", "known_error": "On oxides and halides in our tests, it missed measured formation enthalpies by 0.07 eV per atom and volumes by 1% on average. Its competing phases and elements may have used any of our builds. Put on one zero, their energies agreed within 0.13 meV per atom in nine of ten, but about one magnetic run in fifty ended in another state."}, "notes": ["A learned potential took the relaxation's first steps, and DFT finished it. No distortion of lower symmetry was looked for, except any that an order of spins or orbitals brings, so the crystal may be unstable against one.", "The values with spin–orbit coupling rest on a further run, with no atom moved and the spins started along c. All the others leave it out.", "The hull is built from a list of measured and predicted phases of these elements, in the same method. Most of those were relaxed by a learned potential and then loosely by DFT, which in a few left the potential's cell as it was.", "In our tests the cohesive energies of 22 transition metals missed by 0.4 eV per atom on average, and a compound carries its elements' errors in proportion.", "Without spin–orbit coupling, which lowers free atoms of Tl, Pb, Bi and Po, the cohesive energy is too high.", "A label such as Ba1 counts that element's sites, in the structure's order.", "Our list of phases has no other structure of this formula, so none was compared.", "r²SCAN binds monovalent Cu in oxides too weakly against divalent Cu and the metal, by about 0.1 eV for each Cu atom in our test against measurement. So it makes Cu₂O unstable against CuO and Cu, though the real one is stable.", "Without a U, r²SCAN can turn an insulating oxide or halide with moments into a metal.", "r²SCAN can give a metal moments that are too large, or that the real one lacks, and can choose the wrong order."], "caution": "Some of these results are doubtful; see the notes after them.", "structure": {"cell": {"a": 3.876, "c": 42.818}, "sites": [["Tl", "4e", 0, 0, 0.2237], ["Ba", "4e", 0, 0, 0.343], ["Ba", "4e", 0, 0, 0.4315], ["Cu", "4e", 0, 0, 0.1129], ["Hg", "2a", 0, 0, 0], ["O", "4e", 0, 0, 0.0461], ["O", "4e", 0, 0, 0.1772], ["O", "4e", 0, 0, 0.2713], ["O", "8g", 0, 0.5, 0.1126]], "relaxed_in": "r²SCAN", "before_relaxation": {"source": "a calculated one from the Materials Project", "space_group": "I4/mmm", "cell": {"a": 3.921, "c": 43.525}, "sites": [["Tl", "4e", 0, 0, 0.2239], ["Ba", "4e", 0, 0, 0.342], ["Ba", "4e", 0, 0, 0.4309], ["Cu", "4e", 0, 0, 0.1139], ["Hg", "2a", 0, 0, 0], ["O", "4e", 0, 0, 0.0463], ["O", "4e", 0, 0, 0.1773], ["O", "4e", 0, 0, 0.2716], ["O", "8g", 0, 0.5, 0.1133]]}}, "values": {"formation_energy_eV_per_atom": -1.693, "energy_above_hull_meV_per_atom": 0, "cohesive_energy_eV_per_atom": 4.27, "band_gap_eV": 0.0, "states_at_fermi_level_per_eV_per_atom": 0.05, "unenhanced_sommerfeld_coefficient_mJ_per_K2_per_mol_of_atoms": 0.11, "density_g_per_cm3": 7.47, "volume_Å3_per_atom": 16.93, "magnetic_order": "antiferromagnetic", "kind_of_order_is_decided_in_this_method": true, "net_moment_μB_per_formula_unit": 0.0, "formation_energy_with_spin_orbit_eV_per_atom": -1.69, "band_gap_with_spin_orbit_eV": 0.0, "states_at_fermi_level_with_spin_orbit_per_eV_per_atom": 0.04, "dimensions_of_bonding": 3, "is_polar": false, "nearest_neighbours_Å": {"Cu–O": 1.94, "Hg–O": 1.98, "Tl–O": 1.99, "Ba–O": 2.71}, "neighbours": {"Tl": "6 O (1 at 1.99, 1 at 2.04 and 4 at 2.75 Å, the nearest two 180° apart)", "Ba1": "9 O (4 at 2.72, 4 at 2.87 and 1 at 3.07 Å)", "Ba2": "8 O (4 at 2.71 and 4 at 2.90 Å)", "Cu": "6 O (4 at 1.94, 1 at 2.75 and 1 at 2.86 Å) [CuO₄ square]", "Hg": "2 O at 1.98 Å (180° apart)", "O1": "1 Hg at 1.98 Å, 1 Cu at 2.86 Å and 4 Ba at 2.90 Å", "O2": "1 Tl at 1.99 Å, 1 Cu at 2.75 Å and 4 Ba at 2.87 Å", "O3": "5 Tl (1 at 2.04 and 4 at 2.75 Å) and 1 Ba at 3.07 Å", "O4": "2 Cu at 1.94 Å (179° apart) and 4 Ba (2 at 2.71 and 2 at 2.72 Å)"}, "shortest_distances_of_other_pairs_Å": {"Ba–Cu": 3.33, "Tl–Tl": 3.55, "Ba–Ba": 3.79, "Cu–Cu": 3.88, "Hg–Hg": 3.88, "Tl–Ba": 3.96}, "lowest_mixture_of_other_formulas": [{"formula": "Ba2CuHgO4", "space_group": "P4/mmm", "share_of_atoms": 0.421, "formation_energy_eV_per_atom": -1.827, "structure_is_from": "the Materials Project"}, {"formula": "Tl2BaO4", "space_group": "Pnma", "share_of_atoms": 0.368, "formation_energy_eV_per_atom": -1.443, "structure_is_from": "the Materials Project"}, {"formula": "BaCuO2", "space_group": "Cmcm", "share_of_atoms": 0.21, "formation_energy_eV_per_atom": -1.864, "structure_is_from": "the Materials Project"}], "energy_above_that_mixture_meV_per_atom": 0}, "measured": ["Measured: volume 16.53 Å³/atom (diffraction)."], "notes_on_the_results": {"notes": ["The states at the Fermi level are averaged over about 0.1 eV. Its bands overlap so little that this average may be what gives it most of them, so they and the Sommerfeld coefficient are only rough.", "Through its 6 O, Tl shares edges with 8 Tl and 4 Ba, and corners with 4 Tl (Tl–O–Tl 171°), 1 Ba and 1 Cu. Through its 9 O, Ba1 shares faces with 5 Ba and 4 Cu, edges with 4 Tl, and corners with 1 Tl and 8 Ba. Through its 8 O, Ba2 shares faces with 5 Ba and 4 Cu, and corners with 8 Ba. Through its 6 O, Cu shares faces with 8 Ba, and corners with 1 Tl and 4 Cu (Cu–O–Cu 179°). That count leaves out Hg.", "The formation energy is relative to hcp Tl, bcc Ba, fcc Cu, solid Hg and O₂ molecules.", "The relaxed crystal is itself among the listed phases, one from the Materials Project, and the Materials Project or the COD lists a sample in its space group.", "Any gap is under 0.05 eV, as the valence and conduction bands touch or nearly do.", "With spin–orbit coupling any gap is at most 0.02 eV."]}, "run_times": {"relaxation_and_ground_state": ["r²SCAN single point, 7 runs (19 atoms): from 14 s (81 k-points, light settings) to 38 s (81 k-points, spin-polarised, light settings) on 4 vCPUs (AMD EPYC), summing to 2.6 min.", "r²SCAN single point, 8 runs: from 19 s (19 atoms, 324 k-points) to 57 s (38 atoms, 160 k-points, spin-polarised) on 16 vCPUs (AMD EPYC), summing to 4.4 min.", "r²SCAN relaxation, 6 runs: from 26 s (19 atoms, 121 k-points, spin-polarised, 6 steps) to 75 s (38 atoms, 56 k-points, spin-polarised, 6 steps) on 16 vCPUs (AMD EPYC), summing to 3.9 min.", "r²SCAN single point with band energies, 2 runs (38 atoms, 160 k-points, spin-polarised): 83 s (bands at 38 k-points) and 3.0 min (bands at 117 k-points) on 16 vCPUs (AMD EPYC).", "r²SCAN single point with density of states (38 atoms, 72 k-points, 576-point k-mesh for the density of states, spin-polarised): 2.4 min on 16 vCPUs (AMD EPYC).", "r²SCAN+SOC single point with density of states (38 atoms, 72 k-points, 576-point k-mesh for the density of states): 43 min on 16 vCPUs (AMD EPYC).", "r²SCAN+SOC single point with band energies (38 atoms, 72 k-points, bands at 11 k-points): 25 min on 16 vCPUs (AMD EPYC).", "Together these used 22 vCPU-hours."]}}